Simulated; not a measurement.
{"formula": "Ba3BN3", "space_group": "P4/mmm", "property": "Seebeck coefficient against doping and temperature", "of": {"carriers": "electrons"}, "method": {"name": "Boltzmann equation at a constant relaxation time, on HSE06's bands with spin–orbit coupling, as our own script fitted them to its levels and r²SCAN's", "program": "The DFT code and BoltzTraP2 26.3.1", "known_error": "In our tests on 16 doped crystals with gaps under 1 eV in r²SCAN, it missed 66 measured coefficients by 20 μV/K in the median, and nine in ten by under 70. Our checks add no k-points between the lines that a note describes, so a value can occasionally be off by several times what they show, above all where many bands cross near an edge, as in a supercell."}, "notes": ["Each mass is that of one parabolic band with as many electrons and the same conductivity or Seebeck coefficient.", "The values without an axis are for grains of all orientations side by side.", "While one sign of carrier conducts, the coefficient depends on how the relaxation time changes with energy, and not on its length. The second set of values has scattering in proportion to the density of states, which in doped crystals missed measurements by more, nearly always falling short, and sometimes had the wrong sign.", "Doping only moves the Fermi level in the static crystal's bands, which is crude at 10²¹ per cm³. Phonon drag and polarons are left out, and whether the crystal can be so doped or so heated isn't calculated."], "structure": {"cell": {"a": 4.127, "c": 8.67}, "sites": [["Ba", "1a", 0, 0, 0], ["Ba", "2h", 0.5, 0.5, 0.29], ["B", "1b", 0, 0, 0.5], ["N", "1c", 0.5, 0.5, 0], ["N", "2g", 0, 0, 0.3439]], "relaxed_in": "r²SCAN", "starting_structure": "a calculated one from the Open Quantum Materials Database"}, "values": {"net_doping_per_cm3": [1e+18, 1e+19, 1e+20, 1e+21], "seebeck_coefficient_microvolt_per_K": {"300 K": [-411, -220, -73, -40], "600 K": [-504, -308, -135, -75], "900 K": [-568, -373, -194, -106]}, "seebeck_coefficient_with_scattering_by_density_of_states_microvolt_per_K": {"300 K": [-366, -178, -46, 2], "600 K": [-452, -258, -87, 9], "900 K": [-502, -305, -121, -4]}, "seebeck_coefficient_by_axis_microvolt_per_K": {"a": {"300 K": [-411, -220, -74, -28], "600 K": [-504, -309, -135, -56], "900 K": [-564, -368, -186, -84]}, "c": {"300 K": [-410, -218, -66, -83], "600 K": [-501, -305, -136, -136], "900 K": [-601, -407, -246, -171]}}, "conductivity_over_relaxation_time_1e18_per_ohm_m_s": {"300 K": [0.062, 0.62, 6.0, 44], "600 K": [0.061, 0.6, 5.8, 43], "900 K": [0.058, 0.57, 5.5, 43]}, "conductivity_over_relaxation_time_by_axis_1e18_per_ohm_m_s": {"a": {"300 K": [0.083, 0.83, 8.0, 51], "600 K": [0.081, 0.81, 7.8, 50], "900 K": [0.077, 0.76, 7.3, 48]}, "c": {"300 K": [0.021, 0.21, 1.9, 28], "600 K": [0.02, 0.2, 1.8, 30], "900 K": [0.02, 0.2, 1.9, 32]}}, "undoped_seebeck_coefficient_microvolt_per_K": {"600 K": -354, "900 K": -262}, "undoped_seebeck_coefficient_with_scattering_by_density_of_states_microvolt_per_K": {"600 K": -946, "900 K": -687}, "undoped_seebeck_coefficient_by_axis_microvolt_per_K": {"a": {"600 K": -296, "900 K": -230}, "c": {"600 K": -1046, "900 K": -582}}, "undoped_conductivity_over_relaxation_time_1e18_per_ohm_m_s": {"600 K": 1.6e-05, "900 K": 0.0023}, "undoped_conductivity_over_relaxation_time_by_axis_1e18_per_ohm_m_s": {"a": {"600 K": 2.3e-05, "900 K": 0.0032}, "c": {"600 K": 3.8e-06, "900 K": 0.00064}}, "undoped_carriers_of_each_sign_per_cm3": {"600 K": 180000000000000.0, "900 K": 2.8e+16}, "fermi_level_above_the_conduction_band_bottom_eV": {"300 K": [-0.06, 0.01, 0.14, 0.47], "600 K": [-0.17, -0.05, 0.12, 0.46], "900 K": [-0.31, -0.13, 0.09, 0.43]}, "conductivity_mass_in_electron_masses": {"300 K": [0.45, 0.45, 0.47, 0.65], "600 K": [0.47, 0.47, 0.48, 0.65], "900 K": [0.49, 0.49, 0.51, 0.66]}, "seebeck_mass_in_electron_masses": {"300 K": [0.53, 0.53, 0.54, 1.3], "600 K": [0.54, 0.54, 0.57, 1.3], "900 K": [0.6, 0.6, 0.65, 1.3]}, "highest_power_factor_over_relaxation_time_1e10_W_per_m_K2_s": {"300 K": 7.0, "600 K": 24, "900 K": 48}, "doping_at_that_power_factor_per_cm3": {"300 K": 1e+21, "600 K": 1e+21, "900 K": 1e+21}, "seebeck_coefficient_at_that_power_factor_microvolt_per_K": {"300 K": -40, "600 K": -75, "900 K": -106}, "with_a_coefficient_of_at_least_100_microvolt_per_K": {"highest_power_factor_over_relaxation_time_1e10_W_per_m_K2_s": {"300 K": 3.6, "600 K": 11}, "doping_at_that_power_factor_per_cm3": {"300 K": 3e+19, "600 K": 2e+20}, "seebeck_coefficient_at_that_power_factor_microvolt_per_K": {"300 K": -131, "600 K": -101}}, "gap_of_these_bands_eV": 1.31}, "ground_state": {"method": "r²SCAN", "program": "dft", "energy_above_hull_meV_per_atom": 8, "magnetic_order": "none"}, "notes_on_the_results": {"notes": ["The bands are r²SCAN's, corrected by a fit to HSE06's own levels at 48 k-points. Near the edges the fit misses a point that is left out of it by about 4 meV, on average.", "The bands have a gap of 1.31 eV, against a gap of 0.75 eV in r²SCAN with spin–orbit coupling.", "Within 0.3 eV of their bottom, the conduction bands have minima at Γ (one valley).", "The sums count the calculated bands' states within 1.2 eV of the band edges, with BoltzTraP2's limit on the Fermi function's argument (fd._FD_XMAX) set to 60. For the second set, our script finds the mean squared velocity at each energy in bins of 0.005 meV, on up to eight randomly shifted k-meshes.", "BoltzTraP2 interpolated the bands from 422 k-points that symmetry leaves distinct, and misses further points near the edges by about 1 meV. The crystal's lattice planes lie up to 8.7 Å apart, so each k-point near a band edge was put on a line of 12 across the zone, at right angles to those planes. As a check, the sums were repeated with lines of half as many, and with a Fourier series that is smoother from one line to the next, each time with other random shifts. That changes the given tables of Seebeck coefficients and conductivities by 3% or less, with a coefficient's size taken as at least 86 μV/K and at most 500.", "The undoped values hang on the gap, and the coefficient above all on the assumption that electrons and holes have the same relaxation time. At 600 and 900 K they hold only for a perfect crystal, since a real one's defects can outnumber so few carriers. At 300 K so few carriers cross the gap that they aren't given.", "The highest power factor is sought among the dopings of 10¹⁷ to 10²¹ per cm³ that give the coefficient the carriers' own sign, and leave the Fermi level within 0.5 eV of the gap. At 300, 600 and 900 K it is still rising at one of those limits. At 300 and 600 K its coefficient is under 100 μV/K in size, so the carriers' own conduction of heat would leave a poor thermoelectric.", "The remaining notes are on the crystal's structure and ground state.", "At its size, the gap in r²SCAN is typically 20 to 40% too narrow, by our tests, and can be under half the real one."]}, "run_times": {"this_property": ["r²SCAN+SOC single point with band energies, 3 runs (7 atoms, 128 k-points): from 14 s (bands at 40 k-points) to 23 s (bands at 55 k-points) on 16 vCPUs (Intel Xeon), summing to 53 s.", "r²SCAN+SOC single point with band energies (7 atoms, 128 k-points, bands at 12 k-points): 19 s on 4 vCPUs (Intel Xeon).", "Gaussian-process model of a hybrid's correction to the bands, 3 runs: 2 s each on 4 vCPUs (AMD EPYC), summing to 6 s.", "HSE06+SOC single point with band energies, 2 runs (7 atoms, 75 k-points, light settings): 30 s (bands at 20 k-points) and 79 s (bands at 16 k-points) on 16 vCPUs.", "r²SCAN+SOC single point with band energies, 2 runs (7 atoms, 128 k-points): 12 s (bands at 127 k-points) and 14 s (bands at 128 k-points) on 16 vCPUs (Intel Xeon).", "BoltzTraP2, band interpolation and Boltzmann transport, 3 runs (7 atoms, 6 bands): from 10 s (422 irreducible k-points) to 12 s (254 irreducible k-points) on 4 vCPUs (AMD EPYC), summing to 32 s.", "BoltzTraP2, band interpolation and search for valleys (7 atoms, 6 bands, 173 irreducible k-points): 3 s on 4 vCPUs (AMD EPYC).", "Together these used 54 vCPU-minutes."]}}